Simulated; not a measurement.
{"formula": "Ba2CaB6O12", "space_group": "R-3", "property": "vacancy", "of": {"defect": "B vacancy", "charge": 0}, "method": {"name": "r²SCAN supercell, relaxed in a fixed cell", "program": "dft", "known_error": "In 25 pure metals the vacancy's energy was 0.3 eV from the measured one on average and up to 1.1 eV off, and five vacancies other than O's in compounds with a gap were 0.2 to 1.1 eV too low; no alloy or metallic compound was checked, and of magnetic compounds only two oxides, whose O vacancies were 0.3 and 0.9 eV too high."}, "notes": ["It is in a supercell of 84 atoms that repeats every 10.2 Å.", "In the compound the chemical potential of B is at most its element's, and wherever it is lower, the vacancy costs less by as much.", "Only the neutral defect was calculated, though in a crystal with a gap a charged one may cost less.", "The remaining notes are on the crystal's structure and ground state.", "The gap in r²SCAN is typically 20 to 30% too narrow, by our tests."], "caution": "Some of these results are doubtful; see the notes after them.", "values": {"formation_energy_with_its_atom_put_in_its_element_eV": 9.13, "the_same_with_no_atom_moved_eV": 10.95, "element_as": "α-rhombohedral B (space group R-3m)", "change_of_net_moment_muB": 1.0}, "structure": {"cell": {"a": 7.174, "c": 17.61}, "sites": [["Ba", "6c", 0, 0, 0.2084], ["Ca", "3a", 0, 0, 0], ["B", "18f", 0.0462, 0.218, 0.5839], ["O", "18f", 0.0009, 0.25, 0.9131], ["O", "18f", 0.0442, 0.2104, 0.4142]], "relaxed_in": "r²SCAN", "starting_structure": "a measured one from the Crystallography Open Database"}, "ground_state": {"method": "r²SCAN", "program": "dft", "energy_above_hull_meV_per_atom": 0, "magnetic_order": "none"}, "notes_on_the_results": {"notes": ["Relaxing moves the nearest atoms: 3 O by between 0.65 Å inwards and 0.22 Å outwards. The distances that shorten by 0.4 Å or more, to under 3.6 Å, are 1 O–O from 2.40 to 1.42 Å, 1 B–O from 3.69 to 2.49 Å, 1 B–O from 3.66 to 2.96 Å, 1 B–O from 3.75 to 3.29 Å, 1 O–O from 4.13 to 2.93 Å and 1 O–O from 3.93 to 3.46 Å.", "The crystal's gap in r²SCAN is 5.71 eV, and the vacancy leaves 3.0 electrons in it, about 0.7 eV above the valence band, and 1.0 empty states in it, about 2.4 eV above the valence band. Further filled levels lie up to about 0.2 eV above the valence band.", "Many real oxides, nitrides and halides trap a hole on one or two anions beside a cation's vacancy, and a functional without exact exchange tends to spread it. So such a vacancy's empty levels may lie much deeper in the gap, and nothing here shows that it is a shallow acceptor.", "A learned potential (PET-OMat) gave DFT its first guess. It also pushed the atoms around this vacancy to look for other minima, and the lowest that it reached in that way led DFT to the form that counts. Such a search can miss a still lower one. Six further starting structures for DFT had a new bond between two of the vacancy's anions, or one anion moved into the empty site. Those gave no clearly lower form. Also relaxed: the same site from a starting structure with bonded anions, 0.15 eV higher (its largest move is O's 0.94 Å, its shortest new contact is O–O at 1.42 Å and its highest filled level lies about 0.9 eV above the valence band); the same site from its first guess, 0.19 eV higher (its largest move is O's 0.80 Å, its shortest new contact is O–O at 1.48 Å and its highest filled level lies about 0.4 eV above the valence band); the same site from a starting structure with an anion in the empty site, 0.27 eV higher (its largest move is O's 2.08 Å, its shortest new contact is O–O at 1.35 Å and its highest filled level lies about 0.9 eV above the valence band)."]}, "run_times": {"this_property": ["The learned potential PET-OMat, relaxations of a supercell with a vacancy (83 atoms, 1 defect position): 3.3 min on 16 vCPUs (AMD EPYC).", "r²SCAN relaxation in a fixed cell, 19 runs (2×2×2 k-mesh): from 31 s (84 atoms, 6 steps) to 2.2 min (83 atoms, 27 steps) on 16 vCPUs (AMD EPYC), summing to 20 min.", "r²SCAN single point, 18 runs (83 atoms, spin-polarised): from 26 s (2×2×2 k-mesh) to 2.0 min (3×3×3 k-mesh) on 16 vCPUs (AMD EPYC), summing to 13 min.", "r²SCAN single point, 2 runs (21 atoms): 6 s (32 k-points) and 11 s (108 k-points) on 4 vCPUs (AMD EPYC).", "Together these used 9.7 vCPU-hours.", "Its runs, timed or not, include those on the perfect crystal, but not any shared ones behind its element's energy."]}}